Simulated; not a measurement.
{"formula": "Mn2Pd8Sn", "space_group": "C2/m", "property": "relaxed structure and formation energy", "method": {"name": "r²SCAN", "program": "dft", "known_error": "On magnetic metals in our tests, it missed measured formation enthalpies by 0.08 eV per atom and volumes by 2% on average. Its competing phases and elements may have used any of our builds. Put on one zero, their energies agreed within 0.13 meV per atom in nine of ten, but about one magnetic run in fifty ended in another state."}, "notes": ["A learned potential took the relaxation's first steps, and DFT finished it. No distortion of lower symmetry was looked for, except any that an order of spins or orbitals brings, so the crystal may be unstable against one.", "The values with spin–orbit coupling rest on a further run, with no atom moved and the spins started along c. All the others leave it out.", "The hull is built from a list of measured and predicted phases of these elements, in the same method. Most of those were relaxed by a learned potential and then loosely by DFT, which in a few left the potential's cell as it was.", "In our tests the cohesive energies of 22 transition metals missed by 0.4 eV per atom on average, and a compound carries its elements' errors in proportion.", "The states at the Fermi level are averaged over about 0.1 eV.", "A label such as Pd1 counts that element's sites, in the structure's order.", "The formation energy is relative to antiferromagnetic δ-Mn (lower in r²SCAN than its usual form), fcc Pd (ferromagnetic in r²SCAN, unlike the real metal; the moments lower that metal by about 10 meV per Pd atom) and grey Sn.", "Our list of phases has no other structure of this formula, so none was compared.", "r²SCAN puts grey tin, the reference for Sn, about 0.1 eV per atom too far below white tin, the metal (against the real difference in Mehl et al., arXiv:2010.07168). So a metal's formation energy can be about 0.1 eV too high for each Sn atom, as our fit to measured intermetallics also finds, with a wide scatter. That changes its energy above the hull only where elemental Sn is a competing phase.", "r²SCAN can give a metal moments that are too large, or that the real one lacks, and can choose the wrong order."], "values": {"formation_energy_eV_per_atom": -0.419, "energy_above_hull_meV_per_atom": 19, "cohesive_energy_eV_per_atom": 4.28, "band_gap_eV": 0.0, "states_at_fermi_level_per_eV_per_atom": 0.34, "unenhanced_sommerfeld_coefficient_mJ_per_K2_per_mol_of_atoms": 0.8, "density_g_per_cm3": 10.65, "volume_Å3_per_atom": 15.31, "magnetic_order": "antiferromagnetic", "kind_of_order_is_decided_in_this_method": true, "net_moment_μB_per_formula_unit": 0.0, "formation_energy_with_spin_orbit_eV_per_atom": -0.415, "band_gap_with_spin_orbit_eV": 0.0, "states_at_fermi_level_with_spin_orbit_per_eV_per_atom": 0.34, "dimensions_of_bonding": 3, "is_polar": false, "nearest_neighbours_Å": {"Mn–Pd": 2.67, "Pd–Sn": 2.72}, "neighbours": {"Mn": "10 Pd at 2.67 to 2.78 Å and 2 Mn at 2.93 Å [cuboctahedron]", "Pd1": "3 Mn (2 at 2.73 and 1 at 2.78 Å), 8 Pd at 2.74 to 2.88 Å and 1 Sn at 2.81 Å [cuboctahedron]", "Pd2": "3 Mn (1 at 2.67 and 2 at 2.78 Å), 8 Pd at 2.72 to 2.82 Å and 1 Sn at 2.72 Å [cuboctahedron]", "Pd3": "3 Mn (1 at 2.68 and 2 at 2.72 Å), 7 Pd at 2.72 to 2.87 Å and 2 Sn at 2.90 Å [cuboctahedron]", "Pd4": "1 Mn at 2.71 Å, 9 Pd at 2.76 to 2.87 Å and 2 Sn at 2.79 Å [cuboctahedron]", "Sn": "12 Pd at 2.72 to 2.90 Å [cuboctahedron]"}, "shortest_distances_of_other_pairs_Å": {"Mn–Sn": 3.91}, "lowest_mixture_of_other_formulas": [{"formula": "MnPd3", "space_group": "I4/mmm", "share_of_atoms": 0.364, "formation_energy_eV_per_atom": -0.364, "structure_is_from": "the Materials Project"}, {"formula": "Pd3Sn", "space_group": "Pm-3m", "share_of_atoms": 0.364, "formation_energy_eV_per_atom": -0.5, "structure_is_from": "the Materials Project"}, {"formula": "MnPd2", "space_group": "Pnma", "share_of_atoms": 0.273, "formation_energy_eV_per_atom": -0.454, "structure_is_from": "the Materials Project"}], "energy_above_that_mixture_meV_per_atom": 19}, "structure": {"cell": {"a": 14.046, "b": 4.032, "c": 6.168, "beta": 105.43}, "sites": [["Mn", "4i", 0.2764, 0, 0.3535], ["Pd", "4i", 0.0967, 0, 0.4616], ["Pd", "4i", 0.1808, 0, 0.9164], ["Pd", "4i", 0.3544, 0, 0.8008], ["Pd", "4i", 0.4564, 0, 0.2714], ["Sn", "2a", 0, 0, 0]], "relaxed_in": "r²SCAN", "before_relaxation": {"source": "a calculated one from the Alexandria database", "space_group": "C2/m", "cell": {"a": 14.136, "b": 4.059, "c": 6.229, "beta": 105.36}, "sites": [["Mn", "4i", 0.2769, 0, 0.3492], ["Pd", "4i", 0.0977, 0, 0.4625], ["Pd", "4i", 0.1801, 0, 0.9164], ["Pd", "4i", 0.3528, 0, 0.7964], ["Pd", "4i", 0.4566, 0, 0.2709], ["Sn", "2a", 0, 0, 0]]}}, "run_times": {"relaxation_and_ground_state": ["The learned potential PET-OMat, first guess at the structure, which DFT may not use (11 atoms): 8 s on 4 vCPUs (AMD EPYC).", "r²SCAN single point (11 atoms, 72 k-points, spin-polarised): 17 s on 4 vCPUs (AMD EPYC).", "r²SCAN single point, 18 runs (spin-polarised): from 8 s (11 atoms, 336 k-points, light settings) to 53 s (22 atoms, 144 k-points, light settings) on 16 vCPUs (AMD EPYC), summing to 8.5 min.", "r²SCAN relaxation, 2 runs (11 atoms, 243 k-points, spin-polarised, 5 steps): 19 to 34 s each on 16 vCPUs (AMD EPYC).", "r²SCAN single point with band energies (11 atoms, 576 k-points, bands at 398 k-points, spin-polarised): 81 s on 16 vCPUs (AMD EPYC).", "r²SCAN single point with density of states (11 atoms, 135 k-points, 1,080-point k-mesh for the density of states, spin-polarised): 42 s on 16 vCPUs (AMD EPYC).", "r²SCAN+SOC single point with density of states (11 atoms, 135 k-points, 1,080-point k-mesh for the density of states): 2.9 min on 16 vCPUs (AMD EPYC).", "Together these used 3.9 vCPU-hours."]}}